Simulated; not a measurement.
{"formula": "Sc4FeAg", "space_group": "C2/c", "property": "Bader charges", "method": {"name": "r²SCAN, with Bader's analysis of the density", "program": "our DFT code", "known_error": "In our tests on over 100 crystals, our DFT code's and VASP's mean charges of an element differed by 0.01 e in the median, and by about 0.3 e at most, in perchlorates, where our DFT code's match a calculation with all the electrons."}, "notes": ["Sites are numbered by element in the order of the structure's list, and are given only where an element's atoms differ by 0.05 e or more.", "A Bader charge is not an oxidation state: in a salt it's usually smaller, and in an alloy it also counts how the atoms share the space.", "Our own script averages the atoms' charges, and gives any maximum of the density on a bond between two like atoms of a non-metal or metalloid to those atoms.", "Electrons between the atoms, as in an electride, count as an atom's unless the density has a maximum there.", "The remaining notes are on the crystal's structure and ground state.", "r²SCAN puts the magnetic metals Cr, Fe and Co too low in energy beside many of their compounds, so one that has been made can seem unstable, most of all where that element is among its competing phases.", "r²SCAN can give a metal moments that are too large, or that the real one lacks, and can choose the wrong order."], "values": {"mean_charges_e": {"Sc": 1.18, "Fe": -2.42, "Ag": -2.3}, "charges_of_unlike_sites_e": {"Sc1": 1.09, "Sc2": 1.27}, "mean_basin_volumes_Å3": {"Sc": 15.2, "Fe": 27.4, "Ag": 37.5}}, "structure": {"cell": {"a": 8.048, "b": 11.717, "c": 5.576, "beta": 106.94}, "sites": [["Sc", "8f", 0.1019, 0.1742, 0.0457], ["Sc", "8f", 0.2169, 0.4204, 0.3914], ["Fe", "4e", 0, 0.0011, 0.25], ["Ag", "4e", 0, 0.6251, 0.25]], "relaxed_in": "r²SCAN", "starting_structure": "a calculated one from the Alexandria database"}, "ground_state": {"method": "r²SCAN", "program": "our DFT code", "energy_above_hull_meV_per_atom": 69, "magnetic_order": "antiferromagnetic"}, "run_times": {"this_property": ["Our DFT code, r²SCAN single point with Bader charges (24 atoms, 198 k-points, spin-polarised): 2.3 min on 16 vCPUs (AMD EPYC)."]}}